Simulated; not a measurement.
{"formula": "Mg4MnSe5", "space_group": "C2/m", "property": "electric field gradients and quadrupole couplings", "method": {"name": "r²SCAN", "program": "dft", "known_error": "In our tests on 74 crystals, none a known magnet or with a U, 83 quadrupole couplings lay typically 10% from the measured ones, but small ones can be far off, and in four salts with nearly degenerate d orbitals Fe's Mössbauer splittings were mostly 1.6 to 3 times too large."}, "notes": ["The gradients are for atoms at rest. Vzz is the tensor's principal value of largest size. A coupling is the size of eQVzz/h, for the isotope's tabulated quadrupole moment Q (Stone, IAEA, INDC(NDS)-0833, 2021). A site's number counts its element's sites in the structure's order.", "The gradients are those of the magnetic state, whose order, uneven filling of the orbitals or slight distortion can give a site a gradient or an asymmetry that the structure's symmetry forbids. Where it makes a site's atoms differ, the largest is given. An NQR line leaves out the hyperfine field of that order, which would split it.", "The remaining notes are on the crystal's structure and ground state.", "A non-collinear magnetic order, of which none was calculated, may be lower.", "r²SCAN can choose the wrong magnetic order, or give one to a crystal that really has none."], "caution": "Some of these results are doubtful; see the notes after them.", "structure": {"cell": {"a": 12.82, "b": 3.867, "c": 9.47, "beta": 119.5}, "sites": [["Mg", "4i", 0.2003, 0, 0.8001], ["Mg", "4i", 0.4003, 0, 0.6006], ["Mn", "2a", 0, 0, 0], ["Se", "2c", 0, 0, 0.5], ["Se", "4i", 0.1996, 0, 0.2994], ["Se", "4i", 0.4004, 0, 0.0995]], "relaxed_in": "r²SCAN", "starting_structure": "a calculated one from the Alexandria database"}, "values": {"sites": {"Mg1": {"Vzz_1e21_V_per_m2": 0.01, "asymmetry": 0.86, "isotope": "25Mg", "quadrupole_coupling_size_MHz": 0.046, "highest_NQR_line_MHz": 0.012}, "Mg2": {"Vzz_1e21_V_per_m2": 0.005, "asymmetry": 0.58, "isotope": "25Mg", "quadrupole_coupling_size_MHz": 0.025, "highest_NQR_line_MHz": 0.007}, "Mn": {"Vzz_1e21_V_per_m2": 0.041, "asymmetry": 0.58, "Vzz_axis": "at 42° to its shortest bond (to Se)", "isotope": "55Mn", "quadrupole_coupling_size_MHz": 0.331, "highest_NQR_line_MHz": 0.094}, "Se1": {"Vzz_1e21_V_per_m2": 0.138, "asymmetry": 0.35}, "Se2": {"Vzz_1e21_V_per_m2": 1.73, "asymmetry": 0.02}, "Se3": {"Vzz_1e21_V_per_m2": -1.68, "asymmetry": 0.05}}}, "ground_state": {"method": "r²SCAN", "program": "dft", "energy_above_hull_meV_per_atom": 22, "magnetic_order": "antiferromagnetic"}, "notes_on_the_results": {"notes": ["By Löwdin's projections, Mn's d orbitals hold 5.34 electrons, and dxy + dx²−y² − (dxz + dyz)/2 − dz² is 0.00, with z along the axis of Vzz. These counts move charge from anions to cations, so they compare only between sites with like neighbours, and to about 0.03 electron. A positive imbalance makes Vzz more positive, but uneven p orbitals, which aren't counted, often outweigh it.", "Where the asymmetry is near 1, Vzz's sign and axis say little.", "The remaining notes are on the crystal's structure and ground state.", "Another structure of this formula, one built by analogy with a form of Zn₄MnSe₅, in space group Cm, lies 14 meV per atom below the crystal.", "Without a U, the gap in r²SCAN of a compound with moments on an open d shell can be several times too narrow."]}, "run_times": {"this_property": ["r²SCAN single point with electric field gradients (20 atoms, 120 k-points, spin-polarised): 49 s on 16 vCPUs (AMD EPYC).", "r²SCAN single point (20 atoms, 120 k-points, spin-polarised): 60 s on 16 vCPUs (AMD EPYC).", "Together these used 29 vCPU-minutes."]}}